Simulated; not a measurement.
{"formula": "ZrCoSb", "space_group": "F-43m", "property": "the elastic constants, and the bulk, shear and Young's moduli, in HSE06", "method": {"name": "small strains in HSE06, starting from the crystal as relaxed in HSE06", "program": "dft", "run_in": "HSE06", "as_run": ["The DFT code strained the relaxed crystal in HSE06. Its stresses are corrected for a coarse k-mesh by runs of r²SCAN."], "in_general": "The crystal is relaxed in HSE06, with D3 dispersion if its ground state is in HSE06+D3 or has layers, chains or molecules, and strained slightly along each independent direction, in its magnetic order. Each cell's atoms are relaxed on a coarse k-mesh, and r²SCAN's change of stress on a fine one corrects for that, except in magnetic, correlated or nearly gapless insulators. The moduli are Hill's means at 0 K. The DFT code relaxes the crystal and each strained cell's atoms, and gives the stresses. Our own scripts combine them and fit the constants."}, "notes": ["The DFT code strained the relaxed crystal in HSE06. Its stresses are corrected for a coarse k-mesh by runs of r²SCAN."], "structure": {"cell": {"a": 6.029}, "sites": [["Zr", "4a", 0, 0, 0], ["Co", "4c", 0.25, 0.25, 0.25], ["Sb", "4b", 0.5, 0.5, 0.5]], "relaxed_in": "HSE06", "starting_structure": "a calculated one from the Open Quantum Materials Database"}, "values": {"bulk_modulus_in_HSE06_in_GPa": 153, "shear_modulus_in_HSE06_in_GPa": 91, "Young's_modulus_in_HSE06_in_GPa": 227}, "notes_on_the_results": {"notes": ["Elastic constants in GPa (atoms relaxed under strains of about 1%): C₁₁ = 307, C₁₂ = 76.6, C₄₄ = 77.1.", "A polycrystal, by Hill's mean: bulk modulus 153 GPa, shear modulus 90.5 GPa, Young's modulus 227 GPa, Poisson's ratio 0.25.", "Held at the hybrid's lattice and not its own, and with its atoms relaxed, r²SCAN gives a bulk modulus of 158 GPa and a shear modulus of 90.4 GPa."]}, "run_times": {"this_calculation": ["r²SCAN relaxation in a fixed cell for the elastic constants, 3 runs (3 atoms, 7×7×7 k-mesh): from 3 s (1 step) to 14 s (4 steps) on 4 vCPUs, summing to 23 s.", "HSE06 relaxation in a fixed cell for the elastic constants, 2 runs (3 atoms, 5×5×5 k-mesh, 2 steps): 6 to 8 s each on 16 vCPUs (AMD EPYC).", "r²SCAN single point for the elastic constants, 4 runs (3 atoms): from 5 s (5×5×5 k-mesh) to 7 s (7×7×7 k-mesh) on 4 vCPUs (Intel Xeon), summing to 24 s.", "Together these used 6.9 vCPU-minutes."]}}